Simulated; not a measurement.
{"formula": "Zr4Ru5In", "space_group": "P4/mmm", "property": "Bader charges", "method": {"name": "r²SCAN, with Bader's analysis of the density", "program": "our DFT code", "known_error": "In our tests on over 100 crystals, our DFT code's and VASP's mean charges of an element differed by 0.01 e in the median, and by about 0.3 e at most, in perchlorates, where our DFT code's match a calculation with all the electrons."}, "notes": ["Sites are numbered by element in the order of the structure's list, and are given only where an element's atoms differ by 0.05 e or more.", "A Bader charge is not an oxidation state: in a salt it's usually smaller, and in an alloy it also counts how the atoms share the space.", "Our own script averages the atoms' charges, and gives any maximum of the density on a bond between two like atoms of a non-metal or metalloid to those atoms.", "Electrons between the atoms, as in an electride, count as an atom's unless the density has a maximum there."], "values": {"mean_charges_e": {"Zr": 1.58, "Ru": -1.35, "In": 0.45}, "charges_of_unlike_sites_e": {"Ru1": -1.53, "Ru2": -1.5, "Ru3": -1.11}, "mean_basin_volumes_Å3": {"Zr": 12.9, "Ru": 20.9, "In": 16.0}}, "structure": {"cell": {"a": 3.262, "c": 16.134}, "sites": [["Zr", "2g", 0, 0, 0.1018], ["Zr", "2g", 0, 0, 0.3056], ["Ru", "1c", 0.5, 0.5, 0], ["Ru", "2h", 0.5, 0.5, 0.1998], ["Ru", "2h", 0.5, 0.5, 0.3979], ["In", "1b", 0, 0, 0.5]], "relaxed_in": "r²SCAN", "starting_structure": "a calculated one from the Open Quantum Materials Database"}, "ground_state": {"method": "r²SCAN", "program": "our DFT code", "energy_above_hull_meV_per_atom": 23, "magnetic_order": "none"}, "run_times": {"this_property": ["Our DFT code, r²SCAN single point with Bader charges (10 atoms, 484 k-points): 27 s on 4 vCPUs (AMD EPYC)."]}}